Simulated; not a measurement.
{"formula": "Ho3Ru2Ge3", "space_group": "Cmcm", "property": "plasma frequency and Fermi velocity", "method": {"name": "r²SCAN", "program": "Our DFT code and BoltzTraP2 26.3.1", "known_error": "In our tests on 28 metals, its plasma frequencies missed the measured ones by 13% in the median and were mostly too high, most of all in the magnets Fe and FeSn, at 1.7 and 2.6 times the measured."}, "notes": ["BoltzTraP2 interpolated the bands from 303 irreducible k-points. The sums over the Fermi surface are at 300 K, without spin–orbit coupling. The plasma frequency is Drude's, unscreened. All electrons are taken to have one mean free path λ, which isn't calculated. Correlations that make electrons heavier are left out.", "The remaining notes are on the crystal's structure and ground state.", "Ho is calculated as trivalent, with its 4f electrons held in the core, so their moment and levels are left out. Its PAW file is pslibrary's, regenerated with an added f projector that was set by agreement with VASP."], "values": {"plasma_frequency_eV": 2.19, "rms_fermi_velocity_1e5_m_per_s": 3.05, "resistivity_times_mean_free_path_1e-16_ohm_m2": 33.5, "lowest_plasma_frequency_eV": 1.79, "highest_plasma_frequency_eV": 2.79, "resistivity_times_mean_free_path_along_best_axis_1e-16_ohm_m2": 22.1, "resistivity_times_mean_free_path_along_worst_axis_1e-16_ohm_m2": 47.0}, "structure": {"cell": {"a": 4.23, "b": 10.752, "c": 13.846}, "sites": [["Ho", "4c", 0, 0.1468, 0.25], ["Ho", "8f", 0, 0.4209, 0.1125], ["Ru", "8f", 0, 0.2866, 0.5822], ["Ge", "4c", 0, 0.8362, 0.25], ["Ge", "8f", 0, 0.1164, 0.0406]], "relaxed_in": "r²SCAN", "starting_structure": "a calculated one from the Materials Project"}, "ground_state": {"method": "r²SCAN", "program": "our DFT code", "energy_above_hull_meV_per_atom": 12, "magnetic_order_without_4f_moments": "none"}, "notes_on_the_results": {"notes": ["The plasma frequency is 2.79 eV along a, 1.85 along b and 1.79 along c, with a root mean square of 2.19. On their own k-mesh, these sums have 0.39 states per eV and atom at the Fermi level.", "The resistivity times λ is 22.1 × 10⁻¹⁶ Ω m² along a, 43.4 along b and 47.0 along c, with a harmonic mean of 33.5."]}, "run_times": {"this_property": ["Our DFT code, r²SCAN single point with band energies, 5 runs (16 atoms, 180 k-points): from 20 s (bands at 60 k-points) to 49 s (bands at 320 k-points) on 16 vCPUs (AMD EPYC), summing to 3.2 min.", "BoltzTraP2, band interpolation and Boltzmann transport, 3 runs (16 atoms, 8 bands): from 2 s (60 irreducible k-points) to 3 s (303 irreducible k-points) on 4 vCPUs, summing to 7 s.", "Together these used 51 vCPU-minutes."]}}